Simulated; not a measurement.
{"formula": "Pr", "space_group": "Fm-3m", "property": "orbital make-up of the electronic states", "method": {"name": "r²SCAN, with Löwdin's projections of the states", "program": "our DFT code", "known_error": "In our tests on 61 crystals, our DFT code and VASP agreed within 0.05 eV on a centre and 1 point on a share nine times in ten, but another choice of orbitals often changes a share by 10 to 60% of itself, and typically moves a centre by 0.1 eV, or by 0.3 for an early metal's d and 0.7 for a metal's p."}, "notes": ["Our DFT code projects the states on free atoms' orbitals, made orthogonal by Löwdin's method, and our own script averages over energy, so counts and shares are approximate.", "A shell's centre is the mean energy of the middle 80% of its filled states, over all its element's atoms, and its marks are the means around their 10% and 90% points. Its count includes its share of the bonds, so a formally empty shell has one too.", "Energies are from the Fermi level, and states are counted down to −17 eV. A shell may have gaps between its marks, so its centre is a mean and needn't be a level. Weight in a distant band can pull a mark far out, and the centre too.", "Densities of states are of both spins, and are converged to about 5%, except beside narrow peaks and in dips. Those at the Fermi level are averaged over about 0.1 eV, so beside a steep edge they take in its tail.", "The rest of the states lies in shells that aren't named, such as most elements' outer s, or in no orbital, as between the atoms. Most metals' empty p shells aren't projected on, so their neighbours' counts and shares take in part of that weight.", "The d shell of Pr is wide enough to take in part of the neighbours' states, so its weight in the filled states and at the Fermi level can be too high.", "The remaining notes are on the crystal's structure and ground state.", "A real form can lie above another if it is made at high pressure or temperature. DFT can also misrank two forms, as r²SCAN puts rutile above anatase, and hcp Co above bcc.", "Pr is calculated as trivalent, with its 4f electrons held in the core, so their moment and levels are left out. Its PAW file is pslibrary's, regenerated with an added f projector that was set by agreement with VASP."], "caution": "The crystal's structure or ground state is in some doubt; see the notes after the results.", "structure": {"cell": {"a": 5.273}, "sites": [["Pr", "4a", 0, 0, 0]], "relaxed_in": "r²SCAN", "starting_structure": "a measured one from the Crystallography Open Database"}, "values": {"filled_shells": {"Pr 5d": {"electrons_per_atom": 2.2, "centre_eV": -0.86, "lower_mark_eV": -1.7, "upper_mark_eV": -0.1}}, "states_at_the_fermi_level_per_eV_per_atom": 1.38, "mean_states_per_eV_per_atom_in_ranges_from_the_fermi_level": {"−1.5 to 0 eV": 1.46, "−0.3 to 0 eV": 1.68, "0 to 0.3 eV": 1.17, "0 to 1.5 eV": 1.52}, "shares_at_the_fermi_level_percent": {"Pr 5d": 93, "the rest": 7}, "states_at_the_fermi_level_per_eV_per_atom_of_its_element": {"Pr 5d": 1.27}}, "ground_state": {"method": "r²SCAN", "program": "our DFT code", "energy_above_hull_meV_per_atom": 11, "magnetic_order_without_4f_moments": "none"}, "notes_on_the_results": {"notes": ["Within 1.5 eV of the Fermi level the density of states, per eV and atom and averaged over about 0.1 eV, is highest (1.93) at +1.15 eV. Within 1.5 eV of the Fermi level it is lowest (1.01) at −0.40 eV.", "The remaining notes are on the crystal's structure and ground state.", "Its volume ends 7% larger than in the measured structure from which it began, which is beyond the usual error.", "Another structure of this formula, a measured one (COD 9008527) in space group P6_3/mmc, lies 11 meV per atom below the crystal."]}, "run_times": {"this_property": ["Our DFT code, r²SCAN single point with density of states (1 atom, 12×12×12 k-mesh, 22×22×22 k-mesh for the density of states): 5 s on 4 vCPUs (AMD EPYC)."]}}